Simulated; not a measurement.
{"formula": "MgV2O5", "space_group": "Cmcm", "property": "a calculation that gave no result", "of": {"calculation": "a slab", "settings": {"faces": 3, "most_electrons": 3000, "hybrid_electrons": 1650, "states": true, "thickness": 12, "hybrid": true}, "face": "(0 1 1)"}, "method": {"name": "a slab, for the crystal as relaxed in r²SCAN+U (U = 1 eV on V)", "program": "dft"}, "notes": ["The remaining notes are on the crystal's structure and ground state.", "r²SCAN+U can choose the wrong magnetic order, or give one to a crystal that really has none.", "A U can give moments to a compound with one d electron that really has none, as it does the metal SrVO₃, and VO₂, whose ions really pair."], "structure": {"cell": {"a": 3.672, "b": 9.989, "c": 11.024}, "sites": [["Mg", "4c", 0, 0.1111, 0.25], ["V", "8f", 0, 0.1999, 0.5972], ["O", "4c", 0, 0.6981, 0.25], ["O", "8f", 0, 0.041, 0.6274], ["O", "8f", 0, 0.2361, 0.0779]], "relaxed_in": "r²SCAN+U (U = 1 eV on V)", "starting_structure": "a calculated one from the Materials Project"}, "ground_state": {"method": "r²SCAN+U", "program": "dft", "energy_above_hull_meV_per_atom": 20, "magnetic_order": "antiferromagnetic"}, "notes_on_the_results": {"notes": ["The slab of (0 1 1) gave no values. A run needed more time or memory than it was given."]}, "run_times": {"this_calculation": ["The learned potential PET-OMat, first guess at the structure, which DFT may not use (32 atoms): 10 s on 4 vCPUs (AMD EPYC).", "The learned potential PET-OMat, screening and relaxations of candidate slabs, 5 runs: from 11 s (at most 96 atoms) to 13 min (at most 200 atoms, 6 faces) on 16 vCPUs (AMD EPYC), summing to 28 min.", "r²SCAN+U relaxation in a fixed cell, with its SCF unconverged (96 atoms, 6 k-points, spin-polarised, cell with vacuum): 20 min on 16 vCPUs (AMD EPYC).", "r²SCAN+U relaxation in a fixed cell, with its SCF unconverged, 4 runs (192 atoms, 2 k-points, spin-polarised, cell with vacuum): 22 to 70 min each on 32 vCPUs (AMD EPYC), summing to 3.0 h.", "r²SCAN+U relaxation in a fixed cell, unfinished (96 atoms, 6 k-points, spin-polarised, cell with vacuum): 5.0 h on 32 vCPUs (AMD EPYC).", "r²SCAN+U relaxation in a fixed cell, out of memory, 2 runs (192 atoms, 2 k-points, spin-polarised, cell with vacuum): 14 to 21 s each on 32 vCPUs (AMD EPYC).", "r²SCAN+U relaxation in a fixed cell, 3 runs (spin-polarised): from 2.1 min (32 atoms, 36 k-points, 5 steps) to 12 min (64 atoms, 12 k-points, cell with vacuum, 7 steps) on 16 vCPUs (AMD EPYC), summing to 19 min.", "r²SCAN+U single point, 4 runs (spin-polarised): from 9 s (32 atoms, 36 k-points) to 3.0 min (64 atoms, 12 k-points, cell with vacuum) on 16 vCPUs (AMD EPYC), summing to 4.5 min.", "r²SCAN+U single point with band energies, 2 runs (spin-polarised): 10 s (32 atoms, 24 k-points, bands at 1 k-point) and 8.7 min (64 atoms, 12 k-points, bands at 29 k-points, cell with vacuum) on 16 vCPUs (AMD EPYC).", "HSE06 single point with band energies (32 atoms, 24 k-points, bands at 3 k-points, spin-polarised): 4.4 min on 16 vCPUs (AMD EPYC).", "HSE06 single point (32 atoms, 6 k-points, spin-polarised, cell with vacuum): 9.2 min on 16 vCPUs (AMD EPYC).", "Together these used 282 vCPU-hours."]}}